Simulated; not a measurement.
{"material": "amorphous SiO₂/largely crystalline HfO₂ with an oxide layer of 75% Pm and 25% Lu", "family": "dipole layers between amorphous silica and largely crystalline hafnia", "design": {"dopant": "Pm", "codopant": "Lu", "share": 25}, "added_cations_1e14_per_cm2": {"Lu": 1.81, "Pm": 5.44}, "method": "Learned potentials made this structure. NEP89 quenched the two films, and PET-MAD relaxed them, and then, with every mass set to 25 u, melted the middle of the stack at 5000 K, held it at 3200 K for 4.5 ps, cooled it to 1400 K in 9 ps and then to 100 K, and relaxed it. r²SCAN in our DFT code at 500 eV (PAW, Γ point, dipole correction) then relaxed it for up to 12 steps, towards 0.12 eV/Å. Atoms tagged 0 stayed where the potentials put them, and those tagged 2 moved as one body. The undoped stacks' and crystalline oxides' values were calculated beforehand in our DFT code, with the same PAW files. A threshold shift is the vacuum step of a blank, which is the same stack with a layer of HfO₂, less this stack's. The learned potential is poor for open 4f shells, so it melted La in place of Pm, and only the DFT relaxation tells the two apart. There Pm is trivalent, with its 4f electrons held in the core, so their levels are left out of the gap.", "check_against_measurements": "This method missed its check: for six elements, differences between mean shifts were 0.32 V off, where 0.25 was allowed and predicting no change gives 0.44. That supports a large change's direction, and not its size. The other quantities are unchecked. No measured shift was compared for Lu. No measured shift was compared for Pm.", "limits": "There is no silicon channel, gate metal or fixed charge, and the layer was put at the interface by hand. The potentials have no explicit long-range electrostatics. PET-MAD's energies favour large dipoles more than r²SCAN's do, so it probably exaggerates differences between layers. The slab's free faces can set its gap. The melt's height is fixed by an assumed volume for each oxide, which the added thickness mostly repeats.", "note": "This is one small glass. Its step scatters from glass to glass by 0.6 to 1.2 V, depending on the layer, so only the mean of many is a prediction. A state's shares are as our DFT code divides it among the atoms, and another division would give other shares.", "caution": "Some of these results are doubtful; see the notes after them.", "zero_of_the_shifts": "The blank only adds HfO₂ to HfO₂, which should shift nothing, yet its vacuum step lies 0.26 ± 0.05 V from that of the stack with no layer, for an unknown cause. So the zero of these shifts is unsure by about that much, and those from the blank were mostly more negative than the measured ones.", "threshold_shift_of_all_cells_V": {"mean": -0.465, "standard_error": 0.071, "cells": 128, "mean_from_the_stack_with_no_layer": -0.201}, "r2SCAN": {"vacuum_step_hafnia_less_silica_eV": -1.473, "slab_gap_eV": 3.806, "highest_filled_state_shares": {"O": 0.95, "Si": 0.05, "Hf": 0.0, "Pm": 0.0, "Lu": 0.0}, "lowest_empty_state_shares": {"O": 0.39, "Si": 0.0, "Hf": 0.61, "Pm": 0.0, "Lu": 0.0}, "threshold_shift_V": -0.913, "largest_force_left_eV_per_angstrom": 0.031, "dopants": {"Lu": {"effective_coordination_number": 5.47, "oxygen_bond_angstrom": 2.226, "share_of_its_oxygens_on_Si": 0.5, "share_of_its_oxygens_on_Hf": 0.42}, "Pm": {"effective_coordination_number": 5.06, "oxygen_bond_angstrom": 2.341, "share_of_its_oxygens_on_Si": 0.64, "share_of_its_oxygens_on_Hf": 0.46}}, "Si_O_Si_bridges": 38, "oxygens_on_one_Si": 20, "O_O_bonds": 0}, "structure_from_the_learned_potentials": {"cell_angstrom": [10.5, 10.5, 29.0], "elements": "O Si Si Si O O O Si O O O Si Si O Si O Si Si Si O Si O O Si O O O Si Si O O O O O Si O O Si O O Si O O O O Si O O Si O O O O Si O Si O O O Si Si O O Si O O O O O O O O Hf O O Hf O O O O Hf O O Hf Hf O Hf O O O Hf O Hf O O O O O Hf O Hf O O O Hf O O Hf O O Hf Hf O O Hf O O O O Hf Hf O O O O Hf O Hf O O Hf O O O Hf O O O Hf O Hf O O Hf O O Pm Pm O O Pm O O O Pm O Lu Pm O O Pm Lu O O", "tags": "11100011111001000110111001011001110001011000001100101011000001110010000121212211121221122211111221212111221211112122221122111122221211222222112111111111111111111111", "positions_angstrom": [[1.115, 3.319, 13.55], [3.647, 7.703, 12.527], [7.208, 7.599, 9.794], [1.159, 3.825, 5.821], [6.919, 7.622, 5.836], [6.469, 1.469, 6.058], [0.016, 4.243, 9.779], [8.808, 7.003, 12.166], [8.83, 8.64, 12.348], [3.773, 3.046, 13.77], [6.762, 8.833, 10.724], [8.874, 3.632, 6.146], [10.361, 4.846, 8.321], [5.775, 4.842, 14.226], [3.841, 4.795, 5.625], [1.033, 4.197, 7.408], [7.846, 0.888, 6.735], [8.446, 1.2, 9.744], [3.295, 8.98, 9.828], [4.77, 3.497, 5.226], [7.303, 4.964, 13.727], [10.077, 0.837, 9.94], [2.441, 2.64, 15.871], [8.081, 8.376, 6.72], [1.217, 0.791, 8.057], [8.409, 6.813, 10.574], [1.856, 8.238, 7.238], [7.552, 9.639, 11.9], [0.656, 10.371, 9.244], [8.982, 2.022, 6.44], [10.392, 9.069, 8.69], [6.714, 10.083, 13.163], [5.969, 6.524, 10.145], [2.255, 0.814, 13.874], [2.26, 1.358, 6.955], [3.602, 4.779, 7.224], [3.718, 9.927, 8.448], [9.195, 0.02, 16.309], [2.317, 4.683, 5.032], [8.234, 2.739, 9.996], [2.308, 2.382, 14.17], [7.567, 8.204, 8.28], [1.594, 2.268, 5.806], [10.159, 4.002, 5.195], [4.715, 6.122, 5.303], [6.066, 3.047, 6.109], [4.289, 4.613, 9.506], [7.965, 0.48, 11.118], [0.318, 7.854, 7.714], [0.245, 6.421, 8.487], [1.845, 9.688, 10.147], [8.157, 9.908, 6.179], [8.375, 1.352, 15.782], [4.162, 3.597, 8.166], [7.358, 4.128, 12.352], [4.707, 6.275, 9.16], [7.372, 3.883, 5.584], [3.384, 2.216, 7.767], [7.768, 0.681, 8.321], [3.17, 9.232, 7.072], [5.41, 7.195, 6.313], [2.1, 7.847, 13.03], [8.302, 4.455, 14.895], [1.596, 2.298, 17.255], [5.585, 6.609, 7.828], [2.811, 0.039, 6.178], [10.02, 5.983, 12.416], [9.612, 7.793, 6.593], [8.996, 4.578, 7.469], [4.389, 8.449, 6.381], [5.712, 3.369, 7.681], [3.512, 7.39, 9.286], [4.205, 0.161, 23.539], [2.078, 6.79, 18.131], [5.677, 0.162, 22.154], [2.973, 0.451, 19.824], [2.912, 8.918, 23.911], [8.197, 7.16, 21.96], [7.658, 3.437, 17.996], [7.105, 0.261, 18.273], [4.211, 7.357, 15.711], [8.201, 3.661, 21.961], [7.077, 8.895, 20.261], [4.205, 3.661, 23.542], [6.789, 5.414, 22.446], [4.625, 10.426, 18.713], [0.573, 5.453, 18.395], [5.672, 7.162, 22.152], [0.106, 1.911, 23.962], [0.106, 8.912, 23.965], [8.614, 0.142, 19.759], [3.936, 8.819, 11.316], [8.444, 3.505, 19.929], [6.971, 2.015, 20.259], [1.732, 5.376, 20.28], [2.952, 0.162, 21.953], [5.353, 8.91, 23.967], [2.216, 8.984, 20.04], [9.457, 3.661, 23.542], [9.657, 8.937, 20.078], [1.539, 5.416, 22.44], [1.85, 2.017, 20.393], [9.588, 5.236, 19.751], [1.885, 3.656, 18.191], [1.542, 1.913, 22.439], [0.421, 7.164, 22.149], [5.408, 5.878, 16.72], [6.792, 1.911, 22.447], [4.316, 2.002, 19.983], [9.554, 1.909, 19.865], [8.89, 3.242, 16.437], [5.717, 5.653, 18.724], [5.677, 3.662, 22.155], [7.059, 5.34, 20.247], [1.541, 8.914, 22.438], [0.426, 0.163, 22.148], [0.104, 5.413, 23.965], [5.35, 5.413, 23.968], [7.291, 7.182, 18.278], [3.177, 3.664, 19.859], [9.455, 7.162, 23.542], [8.203, 0.155, 21.961], [4.257, 5.395, 20.147], [9.943, 7.182, 18.141], [9.555, 10.363, 17.899], [8.625, 7.238, 19.827], [2.95, 3.664, 21.958], [9.46, 0.159, 23.541], [8.163, 5.414, 23.915], [8.166, 1.914, 23.917], [6.041, 8.989, 18.441], [2.91, 5.418, 23.911], [4.79, 3.802, 18.287], [5.476, 2.002, 16.477], [6.79, 8.912, 22.445], [2.945, 7.171, 21.956], [0.424, 3.664, 22.15], [2.913, 1.914, 23.91], [4.202, 7.163, 23.54], [5.354, 1.911, 23.968], [3.022, 7.034, 19.882], [4.726, 7.507, 18.947], [8.163, 8.911, 23.918], [5.746, 1.839, 18.502], [4.578, 7.986, 13.846], [5.591, 8.699, 16.491], [8.626, 7.017, 16.062], [1.208, 5.794, 14.14], [3.164, 5.654, 15.338], [0.146, 7.495, 15.234], [6.187, 0.081, 15.227], [2.096, 0.918, 17.973], [8.174, 9.314, 15.901], [10.094, 4.884, 16.741], [4.884, 4.234, 12.12], [0.039, 2.282, 16.929], [4.524, 3.98, 15.885], [1.002, 8.958, 17.698], [3.822, 6.152, 12.068], [0.147, 10.26, 15.672], [9.613, 3.563, 11.594], [1.535, 9.41, 14.387], [2.713, 8.666, 15.986], [7.713, 6.538, 13.375]]}, "structure_after_r2SCAN": {"cell_angstrom": [10.5, 10.5, 29.0], "elements": "O Si Si Si O O O Si O O O Si Si O Si O Si Si Si O Si O O Si O O O Si Si O O O O O Si O O Si O O Si O O O O Si O O Si O O O O Si O Si O O O Si Si O O Si O O O O O O O O Hf O O Hf O O O O Hf O O Hf Hf O Hf O O O Hf O Hf O O O O O Hf O Hf O O O Hf O O Hf O O Hf Hf O O Hf O O O O Hf Hf O O O O Hf O Hf O O Hf O O O Hf O O O Hf O Hf O O Hf O O Pm Pm O O Pm O O O Pm O Lu Pm O O Pm Lu O O", "tags": "11100011111001000110111001011001110001011000001100101011000001110010000121212211121221122211111221212111221211112122221122111122221211222222112111111111111111111111", "positions_angstrom": [[0.872, 3.748, 13.38], [3.628, 7.85, 12.414], [7.153, 7.693, 9.782], [1.159, 3.825, 5.821], [6.919, 7.622, 5.836], [6.469, 1.469, 6.058], [0.086, 4.29, 9.786], [8.772, 7.263, 12.086], [8.831, 8.902, 12.215], [3.556, 3.43, 13.423], [6.718, 8.958, 10.671], [8.874, 3.632, 6.146], [10.361, 4.846, 8.321], [5.636, 5.166, 14.006], [3.841, 4.795, 5.625], [1.033, 4.197, 7.408], [7.846, 0.888, 6.735], [8.452, 1.307, 9.715], [3.273, 9.013, 9.792], [4.77, 3.497, 5.226], [7.168, 5.352, 13.564], [10.036, 0.812, 9.948], [2.366, 3.088, 15.57], [8.081, 8.376, 6.72], [1.217, 0.791, 8.057], [8.383, 6.952, 10.527], [1.856, 8.238, 7.238], [7.467, 9.824, 11.835], [0.628, 10.381, 9.242], [8.982, 2.022, 6.44], [10.392, 9.069, 8.69], [6.626, 10.242, 13.104], [5.92, 6.613, 10.158], [1.95, 1.237, 13.561], [2.26, 1.358, 6.955], [3.602, 4.779, 7.224], [3.718, 9.927, 8.448], [9.155, 0.504, 16.11], [2.317, 4.683, 5.032], [8.324, 2.861, 9.914], [2.111, 2.789, 13.889], [7.567, 8.204, 8.28], [1.594, 2.268, 5.806], [10.159, 4.002, 5.195], [4.715, 6.122, 5.303], [6.066, 3.047, 6.109], [4.294, 4.644, 9.498], [7.826, 0.687, 11.073], [0.318, 7.854, 7.714], [0.245, 6.421, 8.487], [1.831, 9.715, 10.137], [8.157, 9.908, 6.179], [8.367, 1.834, 15.513], [4.162, 3.597, 8.166], [7.297, 4.443, 12.239], [4.681, 6.322, 9.151], [7.372, 3.883, 5.584], [3.384, 2.216, 7.767], [7.768, 0.681, 8.321], [3.17, 9.232, 7.072], [5.41, 7.195, 6.313], [2.071, 8.072, 12.845], [8.161, 4.952, 14.765], [1.549, 2.846, 16.981], [5.585, 6.609, 7.828], [2.811, 0.039, 6.178], [9.919, 6.175, 12.353], [9.612, 7.793, 6.593], [8.996, 4.578, 7.469], [4.389, 8.449, 6.381], [5.712, 3.369, 7.681], [3.475, 7.418, 9.256], [4.191, 0.819, 23.225], [2.084, 7.458, 17.814], [5.663, 0.82, 21.84], [2.968, 1.081, 19.531], [2.898, 9.576, 23.597], [8.183, 7.818, 21.645], [7.607, 4.028, 17.734], [7.098, 0.882, 17.951], [4.042, 7.871, 15.588], [8.186, 4.319, 21.646], [7.067, 9.529, 19.943], [4.191, 4.319, 23.227], [6.775, 6.072, 22.131], [4.646, 11.032, 18.501], [0.572, 6.106, 18.056], [5.658, 7.82, 21.837], [0.092, 2.569, 23.648], [0.091, 9.57, 23.65], [8.59, 0.762, 19.475], [3.999, 8.945, 11.226], [8.443, 4.139, 19.632], [6.958, 2.648, 19.969], [1.711, 6.03, 19.945], [2.938, 0.82, 21.639], [5.339, 9.568, 23.653], [2.191, 9.621, 19.707], [9.443, 4.319, 23.228], [9.636, 9.546, 19.82], [1.524, 6.074, 22.126], [1.837, 2.668, 20.08], [9.582, 5.872, 19.405], [1.876, 4.24, 17.851], [1.528, 2.571, 22.124], [0.407, 7.823, 21.835], [5.358, 6.452, 16.436], [6.778, 2.569, 22.133], [4.293, 2.641, 19.697], [9.53, 2.543, 19.573], [8.844, 3.754, 16.206], [5.704, 6.262, 18.425], [5.663, 4.32, 21.84], [7.054, 5.996, 19.951], [1.527, 9.572, 22.123], [0.412, 0.821, 21.834], [0.089, 6.071, 23.65], [5.336, 6.071, 23.653], [7.278, 7.776, 17.946], [3.153, 4.292, 19.538], [9.441, 7.82, 23.227], [8.189, 0.813, 21.647], [4.235, 6.028, 19.828], [9.95, 7.835, 17.786], [9.573, 10.959, 17.683], [8.614, 7.866, 19.504], [2.936, 4.322, 21.643], [9.446, 0.817, 23.226], [8.149, 6.072, 23.601], [8.152, 2.572, 23.602], [6.043, 9.595, 18.104], [2.896, 6.076, 23.596], [4.757, 4.399, 17.993], [5.436, 2.529, 16.202], [6.776, 9.57, 22.13], [2.931, 7.829, 21.641], [0.41, 4.322, 21.835], [2.899, 2.573, 23.596], [4.188, 7.822, 23.226], [5.339, 2.569, 23.653], [3.015, 7.677, 19.567], [4.724, 8.132, 18.639], [8.149, 9.569, 23.603], [5.727, 2.44, 18.225], [4.537, 8.161, 13.719], [5.399, 9.366, 16.21], [8.628, 7.5, 15.787], [1.167, 6.165, 13.902], [2.986, 6.14, 15.266], [-0.003, 7.898, 14.751], [6.27, 0.612, 15.071], [2.05, 1.467, 17.705], [8.1, 9.792, 15.806], [10.037, 5.44, 16.471], [4.858, 4.463, 11.948], [-0.006, 2.819, 16.681], [4.387, 4.489, 15.667], [1.013, 9.606, 17.448], [3.725, 6.308, 11.94], [0.077, 10.657, 15.463], [9.524, 3.873, 11.566], [1.313, 9.738, 14.041], [2.519, 9.204, 15.69], [7.592, 6.916, 13.235]]}, "notes_on_the_results": {"known_limit": "Where our DFT code holds a lanthanide's 4f shell in the core, it uses pslibrary's PAW files with an added f projector. That projector was set by agreement with VASP, so a repeat in VASP isn't wholly independent. "}, "run_times": ["melt and quench of 2 cells with the learned potential PET-MAD, 64 runs (164 atoms): 3,929 to 6,379 s each on 4 vCPUs (AMD EPYC).", "r²SCAN relaxation in our DFT code, 128 runs (164 atoms): 197 to 1,053 s each on 16 vCPUs (AMD EPYC, Intel Xeon).", "HSE06 single point in our DFT code, 4 runs (164 atoms): 778 to 956 s each on 16 vCPUs (AMD EPYC, Intel Xeon)."]}